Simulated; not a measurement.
{"formula": "CdCrF6", "space_group": "R-3", "property": "lattice thermal conductivity", "of": {"temperature_K": 600}, "method": {"name": "the phonons' Boltzmann equation with three-phonon, four-phonon and isotope scattering but none by spins, and wave-like tunnelling between branches, on forces from r²SCAN+U", "program": "The DFT code, phono3py 4.13 and FourPhonon 1.3, with our own scripts for the force constants", "known_error": "In our tests near 300 K, some in PBEsol, crystals that were too anharmonic for this method or had imaginary modes came out at 0.3 to 4 times the measured value."}, "notes": ["The forces are those of the ferromagnetic state that was calculated, at 0 K. Heat that the spins carry is left out, and so is their scattering of phonons. That scattering would lower the lattice's part, above all where the spins are disordered. In our test at 300 K, MnF₂, MnO and MnTe, and NiO and Fe₂O₃ with a U, came out at 0.7 to 1.4 times their measured conductivities, but Cr₂O₃ at 3.4 times.", "Wavevectors q are in the reciprocal axes of the conventional cell.", "The remaining notes are on the crystal's structure and ground state.", "In our tests on five chlorides and bromides, the gap in r²SCAN with a U was up to 1.5 eV too narrow. We have tested no fluoride, whose gap may be several eV too narrow.", "r²SCAN+U can choose the wrong magnetic order, or give one to a crystal that really has none."], "caution": "Some of these results are doubtful; see the notes after them.", "structure": {"cell": {"a": 5.117, "c": 14.096}, "sites": [["Cd", "3a", 0, 0, 0], ["Cr", "3b", 0, 0, 0.5], ["F", "18f", -0.0015, 0.2898, 0.4247]], "relaxed_in": "r²SCAN+U (U = 1 eV on Cr)", "starting_structure": "a measured one from the Crystallography Open Database"}, "values": {"conductivity_W_per_m_K": null}, "ground_state": {"method": "r²SCAN+U", "program": "dft", "energy_above_hull_meV_per_atom": 0, "magnetic_order": "ferromagnetic", "kind_of_order_is_decided_in_this_method": false}, "notes_on_the_results": {"notes": ["Those differ slightly, which adds to the error of any difference between the runs, and can by itself fail a check.", "The conductivity isn't settled, since at 600 K the calculated widths of its phonons are on average 16.6% of their frequencies, counting none as over 100%, and we trust this perturbation theory only up to 8%. Without four-phonon scattering, whose calculated rates are unsure once they are so high, the mean width would be 10.4%. The fitted force constants give no imaginary phonon.", "The solution itself came to 1.27 W/(m K), as a mean over directions. That and the figures below may be far off, and count as no values. In our tests, crystals that were too anharmonic mostly came out at 0.4 to 0.9 times their measured conductivities, but CuI at 4 times. The force constants were fitted to the forces in 170 randomly displaced supercells, with Born charges found by perturbation theory with PBEsol+U, on the crystal as relaxed in that, with a U of 2.8 eV on Cr.", "By direction, the solution came to 1.16 W/(m K) in the plane of a and b, and 1.49 along c.", "The heat capacity is 2.95 MJ/(m³ K). In displacements as large as classical thermal motion's, the cubic forces are 29% of the harmonic ones. The strongest bonds set that figure, which says little of a loosely held atom. Over all the modes, most of which carry little heat, the phonons' widths are on average 16.6% of their frequencies, and would be 10.4% without four-phonon scattering. Four-phonon collisions make 42% of the scattering of those that carry the heat.", "Half of the heat is carried by phonons below 32 cm⁻¹, and nine tenths below 395, in a spectrum that reaches 702 and whose widest gap runs from 497 to 548. Half is carried by free paths of over 7.1 nm, in modes that hold 0.56% of the heat capacity. Half is carried by phonons that are faster than 2.8 km/s, and half by those that live longer than 2.5 ps. These medians follow whichever modes still carry the heat, so more scattering can raise them.", "By frequency, in steps of 100 cm⁻¹ from zero, the shares of the heat are 78, 7, 2, 3, 3 and 2%, with 4% above 600. By branch, counted from the lowest at each wavevector, the first 6 carry 33, 28, 16, 1, 2 and 2%, and the other 18 together 17%.", "These are the 8 modes with the largest shares of the heat on this mesh of 1,089 wavevectors, each with its number of equivalent wavevectors, its frequency, speed and lifetime, and their joint share: branch 2 at q = (1/11, 0, 0), ×6, 17 cm⁻¹, 4.1 km/s, 7.5 ps, 6.6%; branch 1 at q = (1/11, 0, 0), ×6, 11 cm⁻¹, 3.4 km/s, 9.8 ps, 6.0%; branch 3 at q = (1/11, 0, 0), ×6, 24 cm⁻¹, 4.3 km/s, 6.1 ps, 5.8%; branch 2 at q = (0, 1/11, 1/3), ×6, 22 cm⁻¹, 3.2 km/s, 5.8 ps, 3.2%; branch 3 at q = (0, 0, 1/3), ×2, 30 cm⁻¹, 3.6 km/s, 7.7 ps, 2.4%; branch 1 at q = (0, 1/11, 1/3), ×6, 16 cm⁻¹, 2.1 km/s, 9.0 ps, 2.1%; branch 1 at q = (2/11, 0, 0), ×6, 21 cm⁻¹, 3.2 km/s, 5.2 ps, 2.1%; branch 2 at q = (1/11, 0, 1/3), ×6, 32 cm⁻¹, 3.8 km/s, 2.8 ps, 2.1%. The modes nearest Γ also stand for the longer waves that the mesh misses, so their shares, and those of the lowest frequencies, depend on the mesh. The four-phonon rates are sampled at random, so the lifetime and share of a mode that is scattered mostly that way can be far off.", "It would be 45% higher without four-phonon scattering, the same with one isotope of each element, and the same by relaxation times. Tunnelling between modes gives 47% of it, or 0.60 W/(m K), which is left out of the shares of the heat above. Our own correction for the longest sound waves, which phono3py's mesh samples poorly, gives 8% of the conductivity. In grains of 100 nm, whose walls scatter every phonon, it is 1.19 W/(m K), or 94% as much. That includes 0.60 W/(m K) of tunnelling, which was calculated again with the walls' scattering added to the modes' widths. Of the heat in those grains, tunnelling aside, half is carried below 34 cm⁻¹ and nine tenths below 418, and the lowest three branches carry 75%. With tunnelling, the conductivity within such a grain is 1.10 W/(m K) along a, 1.10 along b and 1.38 along c. Tunnelling isn't calculated again for the mean values without four-phonon scattering and with one isotope of each element, but is held at 0.60 W/(m K).", "By the fitted force constants, the lowest optical mode at Γ is 116 cm⁻¹, with 100% of its kinetic energy on F; and the lowest mode of the waves that double the cell, at q = (0, 1/2, 1), is 39 cm⁻¹, moving the atoms mostly perpendicular to c, with 49% of its kinetic energy on Cd, 34% on F and 18% on Cr. Under 40 cm⁻¹ the fit can be off by tens of cm⁻¹, and can hide a weak instability. A mode can be low because its atoms are heavy, so these shares needn't show which atom is held most loosely.", "At 600 K its phonons are strongly damped. Heat then also shifts their frequencies, which is left out, and can change the value by a third or more.", "A separate calculation of its harmonic spectrum, by frozen waves, found no imaginary mode at its own wavevectors.", "The remaining notes are on the crystal's structure and ground state.", "The magnetic order is undecided, since the lowest states are too close to rank with confidence.", "The gap depends on the order: in r²SCAN+U and on the same k-points, another state, with opposed spins and no net moment, has a gap that is 0.11 eV wider."]}, "run_times": {"this_property": ["Drawing of randomly displaced supercells: 2 s on 4 vCPUs (AMD EPYC).", "r²SCAN+U single point, 157 runs (spin-polarised): from 20 s (24 atoms, 24 k-points) to 7.5 min (40 atoms, 50 k-points) on 16 vCPUs (AMD EPYC), summing to 2.3 h.", "r²SCAN+U single point, 16 runs (24 atoms, 18 k-points, spin-polarised): 42 s to 3.8 min each on 4 vCPUs (AMD EPYC), summing to 22 min.", "r²SCAN+U single point (40 atoms, 12 k-points, spin-polarised): 8.5 min on 16 vCPUs (AMD EPYC).", "PBEsol+U single point (8 atoms, 98 k-points, spin-polarised): 6 s on 4 vCPUs (AMD EPYC).", "PBEsol+U search for the lowest filling of the orbitals, 2 runs (8 atoms, 25 k-points, spin-polarised, light settings): 3 to 12 s each on 4 vCPUs (AMD EPYC).", "PBEsol+U single point, 5 runs (8 atoms, spin-polarised): from 5 s (4×4×4 k-mesh, light settings) to 17 s (8×8×8 k-mesh) on 4 vCPUs (AMD EPYC), summing to 47 s.", "PBEsol+U relaxation (8 atoms, 200 k-points, spin-polarised, 6 steps): 19 s on 4 vCPUs (AMD EPYC).", "PBEsol+U single point with band energies (8 atoms, 7×7×7 k-mesh, bands at 174 k-points, spin-polarised): 9 s on 16 vCPUs (AMD EPYC).", "PBEsol+U single point with band energies (8 atoms, 7×7×7 k-mesh, bands at 10 k-points, spin-polarised): 10 s on 4 vCPUs (AMD EPYC).", "PBEsol+U DFPT permittivity and Born charges with their ground state (8 atoms, 6×6×6 k-mesh, further k-points of its own for the field's response, spin-polarised): 23 s on 16 vCPUs (AMD EPYC).", "phono3py and FourPhonon, phonon Boltzmann transport with three-phonon scattering and randomly sampled four-phonon processes, after a fit of force constants to given forces (8 atoms, 1,089 three-phonon q-points): 5.0 min on 16 vCPUs (AMD EPYC).", "Together these used 42 vCPU-hours."]}}